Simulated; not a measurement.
{"material": "amorphous ErLaO₃ on Si", "family": "amorphous insulators on silicon, germanium and other cubic channels", "design": {"channel": "Si", "host": "La", "guest": "Er", "share": 0.5, "nitrogen": 0}, "what": "one periodic stack of partly crystallised ErLaO₃ and Si(001), with two interfaces", "formula": "Er21La21O79Si88", "method": "A stack is periodic, with two abrupt interfaces on Si(001), and has no native oxide, interlayer, hydrogen or fixed charge. The insulator has just enough extra anions to take the electrons of the faces' cut bonds. The insulator was melted and quenched between the faces by the learned potential PET-MAD, with every mass set to 25 u, under restraints that keep the channel whole, its back bonds free of anions, the anions apart and the film unpolarised. Then r²SCAN relaxed it for up to about eight steps at one k-point, with the channel's inner planes held, and lined up the two sides by the potentials at their atoms. The insulator's edges are medians over 6 cells of the glass alone, which PET-MAD quenched and r²SCAN relaxed. They are from PBE0 with 1/ε∞ of exact exchange, in one snapshot of PET-MAD's zero-point and 300 K vibrations. The channel's edges are HSE06's at r²SCAN's lattice, with the valence edge raised as spin–orbit coupling raises r²SCAN's. The code is our DFT code, but for the channel's lattice and spin–orbit shift and the glass's ε∞, which are VASP's.", "check_against_measurements": {"summary": "This method failed its check, against internal photoemission from one group on 12 channels and photoemission from seven groups on silicon. Between channels, a change in the insulator's conduction edge over the channel's valence edge was 0.68 eV off (root mean square), where 0.5 was allowed and predicting no change gives 0.70. A change of insulator was 0.69 eV off for electrons, against 0.64, and 0.87 for holes, against 0.92. Without silica, both were about twice as far off as predicting no change. Against internal photoemission, the conduction edges of insulators other than silica lay 0.5 eV too low on silicon, on average, and 0.5 eV too high on germanium. Barriers for holes were 0.7 eV too high on average, and Al₂O₃'s and HfO₂'s on silicon 0.9 to 2.3 eV too high. Nine of the alloy channels weren't compared, SiGe among them. The channel's gap, which the barrier for electrons subtracts, is unchecked, as are the density, the permittivity and the bonds.", "properties": {}}, "known_limit": "Where our DFT code holds a lanthanide's 4f shell in the core, it uses pslibrary's PAW files with an added f projector. That projector was set by agreement with VASP, so a repeat in VASP isn't wholly independent.", "caveats": ["The potential feels no long-range field, and it sets where the ions near the interface end up, and so the interface's dipole. Melting eight pairs again in r²SCAN moved their mean barriers by up to 0.7 eV, and the standard errors leave that out.", "A stack has a gap if r²SCAN gives it over 0.3 eV at its one k-point. The others are averaged in, and the mean is unsound if they are the majority.", "The learned potential treated Er as Y. DFT has Er with its 4f shell in the core, so the edges leave out any 4f levels.", "By our own rule, a cell is partly crystallised if its cations' strongest Bragg peak is over half a perfect crystal's. Glassy ones have 0.15 to 0.4 of it, and some lie between.", "The hybrid's gaps of these glasses can miss those of real films by about 2 eV either way. Silica's is 9.9 eV against a measured 8.9 (Afanas'ev and Stesmans, 2000)."], "against_photoemission": "This very pair wasn't compared. In the check's AlLaO₃ on Si, the insulator's conduction edge over the channel's valence edge is within 0.1 eV of one group's measured value, and the barrier for holes is 0.36 eV above what follows from that group's gap of the insulator. In the check's LaLuO₃ on Si, the insulator's conduction edge over the channel's valence edge is 0.12 eV below one group's measured value, and the barrier for holes is 0.21 eV above what follows from that group's gap of the insulator. In the check's LaScO₃ on Si, the insulator's conduction edge over the channel's valence edge is 0.18 eV below one group's measured value, and the barrier for holes is within 0.1 eV of what follows from that group's gap of the insulator. This design may miss by another amount.", "this_stack": {"electron_barrier_ev": 1.652, "hole_barrier_ev": 2.506, "r2scan_gap_at_one_k_point_ev": 0.925}, "mean_of_all_stacks": {"electron_barrier_ev": 1.56, "hole_barrier_ev": 2.596, "percent_with_a_gap": 100.0}, "partly_crystallised": true, "strongest_bragg_peak_of_the_cations": 0.551, "mean_atom_of_the_channel_faces": {"bonds_to_insulator_anions": 2.062, "bonds_to_insulator_cations": 0.0, "bonds_along_the_face": 0.0, "share_with_under_four_bonds": 0.0}, "largest_force_left_ev_angstrom": 0.152, "quench_ps": 13.8, "structure_from_learned_potential": {"lattice_angstrom": [[10.88, 0.0, 0.0], [0.0, 10.88, 0.0], [0.0, 0.0, 31.296]], "sites_fractional": [["Si", 0.0112, 0.0233, 0.4353], ["Si", 0.2297, 0.22, 0.439], ["Si", 0.9675, 0.479, 0.4363], ["Si", 0.2736, 0.7732, 0.4344], ["Si", 0.4869, 0.9729, 0.4342], ["Si", 0.7697, 0.2668, 0.4314], ["Si", 0.5083, 0.5232, 0.454], ["Si", 0.7271, 0.7254, 0.433], ["Si", 0.1257, 0.3738, 0.3967], ["Si", 0.375, 0.1209, 0.3937], ["Si", 0.1218, 0.8755, 0.3927], ["Si", 0.3802, 0.6196, 0.3949], ["Si", 0.6149, 0.3814, 0.3956], ["Si", 0.8772, 0.1274, 0.3888], ["Si", 0.6238, 0.8684, 0.3897], ["Si", 0.8674, 0.6171, 0.3899], ["Si", 0.0055, 0.2538, 0.3479], ["Si", 0.2489, 0.9999, 0.3482], ["Si", 0.9971, 0.7482, 0.3488], ["Si", 0.2497, 0.4996, 0.3508], ["Si", 0.4994, 0.2507, 0.35], ["Si", 0.7495, 0.9985, 0.3478], ["Si", 0.4959, 0.7445, 0.3475], ["Si", 0.7413, 0.4932, 0.3475], ["Si", 0.125, 0.125, 0.3042], ["Si", 0.375, 0.375, 0.3042], ["Si", 0.125, 0.625, 0.3042], ["Si", 0.375, 0.875, 0.3042], ["Si", 0.625, 0.125, 0.3042], ["Si", 0.875, 0.375, 0.3042], ["Si", 0.625, 0.625, 0.3042], ["Si", 0.875, 0.875, 0.3042], ["Si", 0.0, 0.0, 0.2607], ["Si", 0.25, 0.25, 0.2607], ["Si", 0.0, 0.5, 0.2607], ["Si", 0.25, 0.75, 0.2607], ["Si", 0.5, 0.0, 0.2607], ["Si", 0.75, 0.25, 0.2607], ["Si", 0.5, 0.5, 0.2607], ["Si", 0.75, 0.75, 0.2607], ["Si", 0.125, 0.375, 0.2173], ["Si", 0.375, 0.125, 0.2173], ["Si", 0.125, 0.875, 0.2173], ["Si", 0.375, 0.625, 0.2173], ["Si", 0.625, 0.375, 0.2173], ["Si", 0.875, 0.125, 0.2173], ["Si", 0.625, 0.875, 0.2173], ["Si", 0.875, 0.625, 0.2173], ["Si", 0.0, 0.25, 0.1738], ["Si", 0.25, 0.0, 0.1738], ["Si", 0.0, 0.75, 0.1738], ["Si", 0.25, 0.5, 0.1738], ["Si", 0.5, 0.25, 0.1738], ["Si", 0.75, 0.0, 0.1738], ["Si", 0.5, 0.75, 0.1738], ["Si", 0.75, 0.5, 0.1738], ["Si", 0.125, 0.125, 0.1304], ["Si", 0.375, 0.375, 0.1304], ["Si", 0.125, 0.625, 0.1304], ["Si", 0.375, 0.875, 0.1304], ["Si", 0.625, 0.125, 0.1304], ["Si", 0.875, 0.375, 0.1304], ["Si", 0.625, 0.625, 0.1304], ["Si", 0.875, 0.875, 0.1304], ["Si", 0.0051, 0.9932, 0.0852], ["Si", 0.2539, 0.2465, 0.0859], ["Si", 0.0026, 0.4968, 0.0878], ["Si", 0.2488, 0.75, 0.0855], ["Si", 0.5027, 0.9986, 0.0882], ["Si", 0.7491, 0.2504, 0.0881], ["Si", 0.5003, 0.4999, 0.0848], ["Si", 0.7531, 0.7467, 0.0856], ["Si", 0.1257, 0.3714, 0.044], ["Si", 0.3833, 0.1208, 0.043], ["Si", 0.1287, 0.8695, 0.037], ["Si", 0.3708, 0.6244, 0.0411], ["Si", 0.6322, 0.3752, 0.0418], ["Si", 0.8702, 0.1188, 0.0466], ["Si", 0.625, 0.8745, 0.0444], ["Si", 0.8812, 0.6184, 0.0427], ["Si", 0.9793, 0.2569, 0.0056], ["Si", 0.2816, 0.9834, 0.9965], ["Si", 0.0194, 0.7121, 0.9951], ["Si", 0.2303, 0.5075, 0.9983], ["Si", 0.5306, 0.2257, 0.0007], ["Si", 0.7351, 0.0121, 0.0007], ["Si", 0.485, 0.77, 0.0009], ["Si", 0.7804, 0.4774, 0.9974], ["La", 0.9349, 0.2917, 0.7264], ["Er", 0.2714, 0.1586, 0.7289], ["Er", 0.3833, 0.8514, 0.8981], ["O", 0.2324, 0.0534, 0.9546], ["O", 0.7859, 0.9629, 0.955], ["Er", 0.666, 0.2877, 0.53], ["La", 0.0231, 0.9444, 0.7252], ["O", 0.7219, 0.8357, 0.5614], ["Er", 0.6052, 0.3361, 0.7246], ["O", 0.9353, 0.3363, 0.808], ["O", 0.631, 0.0636, 0.832], ["O", 0.3086, 0.7441, 0.614], ["O", 0.0904, 0.8436, 0.7869], ["O", 0.4112, 0.8181, 0.8285], ["La", 0.6128, 0.6431, 0.726], ["O", 0.0553, 0.826, 0.6569], ["O", 0.8828, 0.3658, 0.9862], ["O", 0.6224, 0.6324, 0.4555], ["O", 0.5026, 0.1608, 0.7102], ["O", 0.9963, 0.5541, 0.4808], ["O", 0.3832, 0.8732, 0.9797], ["La", 0.6294, 0.8562, 0.8209], ["O", 0.7944, 0.7843, 0.4755], ["O", 0.7658, 0.1199, 0.5541], ["O", 0.1262, 0.6095, 0.9791], ["O", 0.9583, 0.9779, 0.4836], ["O", 0.4705, 0.472, 0.6964], ["O", 0.0057, 0.0265, 0.5941], ["O", 0.7486, 0.2327, 0.8814], ["La", 0.8406, 0.1537, 0.6245], ["O", 0.7394, 0.2056, 0.7539], ["Er", 0.123, 0.6583, 0.6243], ["La", 0.7627, 0.4939, 0.8251], ["O", 0.4649, 0.565, 0.5679], ["La", 0.2786, 0.4945, 0.7351], ["O", 0.6043, 0.6613, 0.6441], ["La", 0.4541, 0.2074, 0.8228], ["Er", 0.3176, 0.7015, 0.5405], ["O", 0.3543, 0.6486, 0.8975], ["Er", 0.6881, 0.0266, 0.7193], ["O", 0.7588, 0.4464, 0.563], ["La", 0.8917, 0.8376, 0.6074], ["O", 0.9339, 0.61, 0.855], ["O", 0.2829, 0.2482, 0.4858], ["O", 0.3452, 0.0498, 0.7862], ["Er", 0.006, 0.7617, 0.49], ["O", 0.5656, 0.871, 0.742], ["Er", 0.9169, 0.7716, 0.8135], ["O", 0.5541, 0.0066, 0.4796], ["O", 0.6307, 0.6106, 0.8726], ["O", 0.7317, 0.1849, 0.4728], ["Er", 0.5692, 0.8487, 0.6133], ["O", 0.8247, 0.9405, 0.7701], ["O", 0.1098, 0.3955, 0.8887], ["Er", 0.4263, 0.0213, 0.5376], ["Er", 0.1613, 0.334, 0.6388], ["Er", 0.1419, 0.3438, 0.8205], ["O", 0.7612, 0.4702, 0.7098], ["Er", 0.7797, 0.4724, 0.6397], ["O", 0.9443, 0.3434, 0.6435], ["La", 0.1342, 0.6111, 0.8876], ["O", 0.5645, 0.4245, 0.4908], ["O", 0.9529, 0.7547, 0.9511], ["O", 0.7393, 0.5286, 0.9513], ["O", 0.432, 0.0914, 0.8929], ["O", 0.428, 0.3822, 0.8749], ["Er", 0.7468, 0.9836, 0.5049], ["Er", 0.3681, 0.8641, 0.7574], ["La", 0.9851, 0.4713, 0.5529], ["O", 0.6309, 0.1168, 0.9846], ["O", 0.1425, 0.3268, 0.7112], ["La", 0.6326, 0.6367, 0.5357], ["O", 0.5597, 0.7081, 0.9622], ["La", 0.9278, 0.3051, 0.9066], ["O", 0.1147, 0.1225, 0.4536], ["O", 0.4074, 0.6623, 0.7542], ["O", 0.2449, 0.2016, 0.8528], ["La", 0.4746, 0.2027, 0.6344], ["O", 0.4801, 0.8197, 0.5457], ["O", 0.2177, 0.5295, 0.6637], ["O", 0.1687, 0.8621, 0.8895], ["O", 0.3198, 0.3173, 0.7748], ["O", 0.8266, 0.8607, 0.8658], ["O", 0.4412, 0.0021, 0.6089], ["La", 0.0182, 0.9695, 0.9298], ["O", 0.8704, 0.3695, 0.4518], ["La", 0.4249, 0.5759, 0.8286], ["O", 0.5881, 0.8773, 0.8973], ["La", 0.8352, 0.124, 0.8178], ["O", 0.7083, 0.9584, 0.6502], ["Er", 0.4126, 0.5576, 0.6348], ["O", 0.0174, 0.1875, 0.9616], ["O", 0.4007, 0.5775, 0.4868], ["La", 0.506, 0.5036, 0.931], ["O", 0.4877, 0.2801, 0.9553], ["O", 0.3537, 0.3699, 0.6124], ["O", 0.2441, 0.9544, 0.7089], ["O", 0.6738, 0.293, 0.6474], ["O", 0.0304, 0.7584, 0.5551], ["Er", 0.0825, 0.1075, 0.5357], ["Er", 0.6246, 0.0762, 0.9056], ["O", 0.4921, 0.2153, 0.5534], ["La", 0.2231, 0.9609, 0.6294], ["O", 0.3748, 0.8791, 0.4494], ["Er", 0.307, 0.2482, 0.9171], ["O", 0.0976, 0.2886, 0.5648], ["O", 0.7508, 0.6775, 0.7866], ["O", 0.9248, 0.6022, 0.6142], ["O", 0.2568, 0.1627, 0.6546], ["O", 0.204, 0.7437, 0.4797], ["O", 0.2923, 0.4372, 0.9587], ["O", 0.0812, 0.1234, 0.7674], ["O", 0.213, 0.5349, 0.8177], ["O", 0.5831, 0.4525, 0.7851], ["Er", 0.7369, 0.7441, 0.918], ["O", 0.8942, 0.099, 0.694], ["La", 0.348, 0.3891, 0.5377], ["La", 0.1713, 0.0106, 0.8298], ["O", 0.9953, 0.1026, 0.8733], ["O", 0.2368, 0.001, 0.5494], ["O", 0.187, 0.5451, 0.5659]]}, "structure_after_r2scan": {"lattice_angstrom": [[10.88, 0.0, 0.0], [0.0, 10.88, 0.0], [0.0, 0.0, 31.296]], "sites_fractional": [["Si", 0.0141, 0.0272, 0.4352], ["Si", 0.2283, 0.2283, 0.4374], ["Si", 0.969, 0.4844, 0.4336], ["Si", 0.2745, 0.7784, 0.4353], ["Si", 0.4895, 0.9764, 0.4347], ["Si", 0.7748, 0.2687, 0.432], ["Si", 0.5142, 0.5265, 0.452], ["Si", 0.7326, 0.73, 0.4313], ["Si", 0.1252, 0.3771, 0.3946], ["Si", 0.3767, 0.1254, 0.3944], ["Si", 0.1239, 0.8784, 0.393], ["Si", 0.3788, 0.6218, 0.3964], ["Si", 0.6172, 0.382, 0.3972], ["Si", 0.8781, 0.1285, 0.389], ["Si", 0.6238, 0.8715, 0.3894], ["Si", 0.869, 0.6206, 0.3878], ["Si", 0.0053, 0.2541, 0.3472], ["Si", 0.2516, 0.0028, 0.3485], ["Si", 0.0, 0.7509, 0.3483], ["Si", 0.2519, 0.5025, 0.35], ["Si", 0.5019, 0.2529, 0.3501], ["Si", 0.7506, 0.9996, 0.3476], ["Si", 0.4953, 0.7445, 0.3478], ["Si", 0.7411, 0.4928, 0.3473], ["Si", 0.125, 0.125, 0.3042], ["Si", 0.375, 0.375, 0.3042], ["Si", 0.125, 0.625, 0.3042], ["Si", 0.375, 0.875, 0.3042], ["Si", 0.625, 0.125, 0.3042], ["Si", 0.875, 0.375, 0.3042], ["Si", 0.625, 0.625, 0.3042], ["Si", 0.875, 0.875, 0.3042], ["Si", 0.0, 0.0, 0.2607], ["Si", 0.25, 0.25, 0.2607], ["Si", 0.0, 0.5, 0.2607], ["Si", 0.25, 0.75, 0.2607], ["Si", 0.5, 0.0, 0.2607], ["Si", 0.75, 0.25, 0.2607], ["Si", 0.5, 0.5, 0.2607], ["Si", 0.75, 0.75, 0.2607], ["Si", 0.125, 0.375, 0.2173], ["Si", 0.375, 0.125, 0.2173], ["Si", 0.125, 0.875, 0.2173], ["Si", 0.375, 0.625, 0.2173], ["Si", 0.625, 0.375, 0.2173], ["Si", 0.875, 0.125, 0.2173], ["Si", 0.625, 0.875, 0.2173], ["Si", 0.875, 0.625, 0.2173], ["Si", 0.0, 0.25, 0.1738], ["Si", 0.25, 0.0, 0.1738], ["Si", 0.0, 0.75, 0.1738], ["Si", 0.25, 0.5, 0.1738], ["Si", 0.5, 0.25, 0.1738], ["Si", 0.75, 0.0, 0.1738], ["Si", 0.5, 0.75, 0.1738], ["Si", 0.75, 0.5, 0.1738], ["Si", 0.125, 0.125, 0.1304], ["Si", 0.375, 0.375, 0.1304], ["Si", 0.125, 0.625, 0.1304], ["Si", 0.375, 0.875, 0.1304], ["Si", 0.625, 0.125, 0.1304], ["Si", 0.875, 0.375, 0.1304], ["Si", 0.625, 0.625, 0.1304], ["Si", 0.875, 0.875, 0.1304], ["Si", 0.003, 0.9955, 0.0848], ["Si", 0.2523, 0.2484, 0.0856], ["Si", 0.0023, 0.4974, 0.0875], ["Si", 0.2476, 0.7518, 0.0851], ["Si", 0.5014, 0.0003, 0.088], ["Si", 0.7482, 0.2515, 0.0882], ["Si", 0.4994, 0.5013, 0.0846], ["Si", 0.7512, 0.7488, 0.0855], ["Si", 0.1249, 0.3729, 0.0426], ["Si", 0.3821, 0.1236, 0.0428], ["Si", 0.1275, 0.8741, 0.0365], ["Si", 0.3702, 0.6265, 0.0405], ["Si", 0.6321, 0.377, 0.042], ["Si", 0.8673, 0.121, 0.0459], ["Si", 0.624, 0.8777, 0.0435], ["Si", 0.8795, 0.6204, 0.0431], ["Si", 0.9755, 0.2596, 0.0047], ["Si", 0.2809, 0.9892, 0.9953], ["Si", 0.0155, 0.7172, 0.9955], ["Si", 0.2275, 0.5134, 0.997], ["Si", 0.5276, 0.2306, 0.0006], ["Si", 0.73, 0.0181, 0.999], ["Si", 0.4817, 0.7753, 0.0], ["Si", 0.7798, 0.4806, 0.9974], ["La", 0.9484, 0.2831, 0.7257], ["Er", 0.2804, 0.1646, 0.7274], ["Er", 0.3871, 0.8465, 0.8974], ["O", 0.2343, 0.0603, 0.9532], ["O", 0.7807, 0.9681, 0.9533], ["Er", 0.6651, 0.2921, 0.5299], ["La", 0.0379, 0.9426, 0.7248], ["O", 0.7247, 0.8406, 0.5605], ["Er", 0.6136, 0.3403, 0.7224], ["O", 0.9427, 0.335, 0.8072], ["O", 0.6382, 0.0649, 0.8318], ["O", 0.3048, 0.7494, 0.6113], ["O", 0.0904, 0.8487, 0.788], ["O", 0.4124, 0.8277, 0.8277], ["La", 0.618, 0.6478, 0.7228], ["O", 0.063, 0.8281, 0.6544], ["O", 0.8816, 0.3698, 0.9844], ["O", 0.634, 0.631, 0.4531], ["O", 0.4828, 0.1894, 0.7096], ["O", 0.9992, 0.5633, 0.4772], ["O", 0.3803, 0.8774, 0.9785], ["La", 0.6337, 0.8566, 0.821], ["O", 0.7975, 0.7912, 0.4738], ["O", 0.7404, 0.1177, 0.5562], ["O", 0.1221, 0.6153, 0.979], ["O", 0.9609, 0.9832, 0.4834], ["O", 0.4803, 0.479, 0.694], ["O", 0.0019, 0.0241, 0.5875], ["O", 0.7528, 0.2387, 0.8797], ["La", 0.8437, 0.1469, 0.6228], ["O", 0.7407, 0.2022, 0.7506], ["Er", 0.1285, 0.6589, 0.6234], ["La", 0.7692, 0.499, 0.8237], ["O", 0.4652, 0.5718, 0.5688], ["La", 0.2906, 0.4959, 0.7336], ["O", 0.5875, 0.685, 0.6457], ["La", 0.4603, 0.2128, 0.8215], ["Er", 0.3225, 0.7064, 0.5404], ["O", 0.3596, 0.6529, 0.8953], ["Er", 0.7129, 0.0215, 0.7195], ["O", 0.765, 0.4411, 0.5635], ["La", 0.8966, 0.8312, 0.6057], ["O", 0.9474, 0.6096, 0.8511], ["O", 0.2763, 0.2698, 0.4836], ["O", 0.3525, 0.0553, 0.7841], ["Er", 0.0068, 0.7663, 0.4875], ["O", 0.5747, 0.8815, 0.7413], ["Er", 0.9206, 0.7744, 0.8138], ["O", 0.5588, 0.0106, 0.4799], ["O", 0.6366, 0.6217, 0.8713], ["O", 0.7421, 0.1904, 0.475], ["Er", 0.5796, 0.8598, 0.6125], ["O", 0.8327, 0.9409, 0.7693], ["O", 0.1192, 0.3926, 0.887], ["Er", 0.4359, 0.0285, 0.5393], ["Er", 0.1652, 0.3385, 0.6382], ["Er", 0.1496, 0.3468, 0.8193], ["O", 0.7622, 0.4776, 0.7064], ["Er", 0.7968, 0.4584, 0.639], ["O", 0.9499, 0.3348, 0.6457], ["La", 0.1418, 0.6087, 0.8864], ["O", 0.5624, 0.4263, 0.4904], ["O", 0.9468, 0.7613, 0.9519], ["O", 0.7351, 0.538, 0.9524], ["O", 0.4444, 0.1164, 0.8918], ["O", 0.4295, 0.3908, 0.8738], ["Er", 0.7504, 0.9907, 0.5052], ["Er", 0.3823, 0.8725, 0.7561], ["La", 0.9888, 0.4801, 0.55], ["O", 0.6265, 0.1231, 0.9821], ["O", 0.1519, 0.3308, 0.7091], ["La", 0.6263, 0.6485, 0.5326], ["O", 0.5533, 0.7175, 0.9596], ["La", 0.9352, 0.3043, 0.9044], ["O", 0.1177, 0.1272, 0.4532], ["O", 0.4149, 0.6709, 0.753], ["O", 0.2498, 0.205, 0.8511], ["La", 0.476, 0.2135, 0.6343], ["O", 0.4829, 0.8262, 0.5464], ["O", 0.2221, 0.5359, 0.6629], ["O", 0.1771, 0.8651, 0.8897], ["O", 0.318, 0.3219, 0.7748], ["O", 0.8271, 0.8559, 0.8659], ["O", 0.4496, 0.0087, 0.6089], ["La", 0.0218, 0.9711, 0.929], ["O", 0.8745, 0.3746, 0.4506], ["La", 0.4306, 0.58, 0.8266], ["O", 0.5876, 0.8846, 0.8966], ["La", 0.84, 0.1278, 0.817], ["O", 0.7214, 0.9576, 0.6495], ["Er", 0.4137, 0.5685, 0.6345], ["O", 0.013, 0.1866, 0.9613], ["O", 0.4206, 0.5991, 0.4879], ["La", 0.5071, 0.5093, 0.9307], ["O", 0.4778, 0.2945, 0.9577], ["O", 0.3546, 0.3787, 0.613], ["O", 0.2568, 0.9569, 0.7077], ["O", 0.6823, 0.2875, 0.6489], ["O", 0.0177, 0.7477, 0.5517], ["Er", 0.0898, 0.1137, 0.5346], ["Er", 0.6305, 0.0802, 0.9033], ["O", 0.4897, 0.224, 0.5521], ["La", 0.2312, 0.9637, 0.6285], ["O", 0.378, 0.8825, 0.4497], ["Er", 0.3113, 0.2603, 0.9143], ["O", 0.0937, 0.2925, 0.5647], ["O", 0.7604, 0.6811, 0.7856], ["O", 0.9344, 0.5951, 0.6154], ["O", 0.2542, 0.1669, 0.6528], ["O", 0.2058, 0.751, 0.4811], ["O", 0.2867, 0.4515, 0.9552], ["O", 0.0875, 0.126, 0.7645], ["O", 0.22, 0.5358, 0.8166], ["O", 0.5891, 0.4524, 0.7832], ["Er", 0.7328, 0.7534, 0.9187], ["O", 0.9035, 0.0911, 0.6932], ["La", 0.3535, 0.3961, 0.5375], ["La", 0.1824, 0.0115, 0.8292], ["O", 0.9987, 0.1016, 0.8717], ["O", 0.2471, 0.0168, 0.5492], ["O", 0.191, 0.5525, 0.5647]]}, "definitions": "The barrier for holes is the channel's valence edge less the insulator's, and that for electrons is the insulator's conduction edge less the channel's. By our own rule, the glass's valence edge passes over one filled level for every 20 anions, which in oxides usually puts it 0.2 to 0.7 eV under the highest, and with nitrogen can put it further. Its conduction edge passes over up to as many empty levels that are spread over fewer than ten atoms.", "run_times": ["r²SCAN and HSE06 on the channel's crystal in our DFT code (8 atoms): 26 s on 16 vCPUs (Intel Xeon).", "melt, quench and vibrations of the glass with PET-MAD, 6 runs (95 atoms): 1,149 to 1,726 s each on 4 vCPUs (AMD EPYC).", "r²SCAN relaxation of the glass in our DFT code, 6 runs (95 atoms): 202 to 546 s each on 16 vCPUs (AMD EPYC, Intel Xeon).", "levels of the glass in our DFT code, once with HSE06 and twice with dielectric-dependent PBE0, 6 runs (95 atoms): 272 to 396 s each on 16 vCPUs (AMD EPYC).", "melt and quench of the insulator on the channel with PET-MAD, 10 runs (209 atoms): 539 to 1,199 s each on 16 vCPUs (AMD EPYC, Intel Xeon).", "r²SCAN relaxation of the stack in our DFT code, 10 runs (209 atoms): 156 to 407 s each on 16 vCPUs (AMD EPYC, Intel Xeon)."]}